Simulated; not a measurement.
{"formula": "Ni5Cu2Al", "space_group": "I4/mmm", "property": "Bader charges", "method": {"name": "r²SCAN, with Bader's analysis of the density", "program": "our DFT code", "known_error": "In our tests on over 100 crystals, our DFT code's and VASP's mean charges of an element differed by 0.01 e in the median, and by about 0.3 e at most, in perchlorates, where our DFT code's match a calculation with all the electrons."}, "notes": ["Sites are numbered by element in the order of the structure's list, and are given only where an element's atoms differ by 0.05 e or more.", "A Bader charge is not an oxidation state: in a salt it's usually smaller, and in an alloy it also counts how the atoms share the space.", "Our own script averages the atoms' charges, and gives any maximum of the density on a bond between two like atoms of a non-metal or metalloid to those atoms.", "Electrons between the atoms, as in an electride, count as an atom's unless the density has a maximum there.", "The remaining notes are on the crystal's structure and ground state.", "r²SCAN can give a metal moments that are too large, or that the real one lacks, and can choose the wrong order."], "caution": "The crystal's structure or ground state is in some doubt; see the notes after the results.", "structure": {"cell": {"a": 3.566, "c": 13.772}, "sites": [["Ni", "2a", 0, 0, 0], ["Ni", "8g", 0, 0.5, 0.1239], ["Cu", "4e", 0, 0, 0.2496], ["Al", "2b", 0, 0, 0.5]], "relaxed_in": "r²SCAN", "starting_structure": "a calculated one from the Alexandria database"}, "values": {"mean_charges_e": {"Ni": -0.42, "Cu": 0.02, "Al": 2.06}, "charges_of_unlike_sites_e": {"Ni1": -0.53, "Ni2": -0.39}, "mean_basin_volumes_Å3": {"Ni": 12.2, "Cu": 10.9, "Al": 4.9}}, "ground_state": {"method": "r²SCAN", "program": "our DFT code", "energy_above_hull_meV_per_atom": 33, "magnetic_order": "ferromagnetic", "kind_of_order_is_decided_in_this_method": false}, "notes_on_the_results": {"notes": ["The remaining notes are on the crystal's structure and ground state.", "The magnetic order is undecided, since the lowest states are too close to rank with confidence."]}, "run_times": {"this_property": ["Our DFT code, r²SCAN single point with Bader charges (8 atoms, 1,024 k-points, spin-polarised): 1.7 min on 4 vCPUs (AMD EPYC)."]}}